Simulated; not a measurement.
{"reaction": "[MoO₂(C₆H₅O₂)(OH)(H₂O)] + C₆H₆O₂ ⇌ [MoO₂(C₆H₅O₂)₂] + 2 H₂O", "what": "Exchange of hydroxide, oxide or water for C₆H₆O₂, to give Mo(VI) with 2 × catecholate, at a net charge of 0", "ligand": {"name": "catecholate", "as_a_neutral_molecule": "C₆H₆O₂", "SMILES_without_its_movable_protons,_and_with_its_donors_numbered": "[O-:1]c1ccccc1[O-:2]"}, "about": "An equilibrium in water at 25 °C and infinite dilution, of the sort that decides what wet etches, cleans and polishes dissolve and keep in solution. A complex here has one central atom, and is given in its lowest form found, with whatever number of bound waters that has. Ions and ligands are crossed to fill series, so many of these species would really precipitate, polymerise or react further, or form too slowly to be seen, and none of that is considered.", "series": ["Exchange of hydroxide, oxide or water for C₆H₆O₂, to give M(VI) with 2 × catecholate, at a net charge of 0", "Exchange of hydroxide, oxide or water for L, with a charge of 0, to give Mo(VI) with 2 × L, at a net charge of 0", "Exchange of hydroxide, oxide or water for C₆H₆O₂, to give Mo(VI) with n × catecholate, at a net charge of 0", "Exchange of hydroxide, oxide or water for C₆H₆O₂, to give Mo(VI) with 2 × catecholate, at a net charge of q"], "method": {"solvent": "There are two models of the water, both inside a continuum. The fuller one gives each solute 12 explicit outer waters, beyond any that are bound to its centre. The other has no outer waters. The continuum has no hydrogen bonds, and hydrates small or highly charged ions too weakly, so without outer waters a reaction that neutralises charge is often too favourable by many powers of ten.", "structures": "The learned potential OrbMol-v2, with a cheap continuum and corrections from DFT, searched the number of bound waters, the donors, the protons' places, the shape and the conformation. The lowest forms were then relaxed in B3LYP-D4 by PySCF, in C-PCM water with SMD's radii, with def2-SVP on H to F, def2-TZVP on heavier atoms (less the main groups' f functions), and diffuse functions on N, chalcogens and halogens. They were ranked by their free energy in ωB97M-V, the main method, less 8 kJ/mol for each bound water, which is our estimate of its gain from outer waters. The lowest was given outer waters, as were any close second and any likely form with one or two more bound waters, which may last only among outer ones. The lowest of those was then taken, by that method and the potential's vibrations, or by DFT's own where those were in doubt. It's used in every method. The model with no outer waters uses the form from which that cluster was begun, which needn't be its own lowest. Except under its clusters, a species is described below as it is with no outer waters.", "outer_waters": "The learned potential searched about 250 arrangements of the outer waters on that form, and B3LYP-D4 relaxed the whole of the likeliest cluster in which the solute keeps its protons and ligands. Its vibrations are from one-sided differences of DFT's forces, less the potential's estimate of their anharmonic error. A solute X has the chemical potential of X(H₂O)₁₂, less that of (H₂O)₁₂ at a twelfth of the liquid's concentration. One minimum so stands for the liquid's many arrangements. Bound waters may come off as it relaxes, which leaves more than 12 outer ones, and those further ones are subtracted at water's own chemical potential. The solute's conformation isn't searched again among the waters, so it may keep an inner hydrogen bond that they would really open. A free ligand, or an ion with only water's ligands, usually has the mean of two or three independent searches. Any CCSD(T) value with outer waters is ωB97M-V's, plus what CCSD(T) changes in the reaction without them, in which each proton is for this counted as H₃O⁺ less H₂O. There is none if a species has another form among the waters.", "free_energies": "All methods share the terms for nuclear motion: a rigid rotor with B3LYP-D4's unscaled harmonic vibrations, from differences of its forces, with Grimme's free-rotor entropy for modes under about 100 cm⁻¹. Small imaginary wavenumbers, which waters' nearly free turns often give, count as real. The terms include the spin's multiplicity and the symmetry number, which for a complex and its clusters is that of its donors on the nearest ideal polyhedron, halved if it's chiral and its ligand isn't. A linear complex has the whole molecule's, if that is larger. Other forms, conformers and orbital degeneracy aren't counted. Solutes are at 1 mol/L, and water is the pure liquid.", "stand_ins": "So it searched again, with a closed-shell element standing in for the centre, for the outer waters of [MoO₂(C₆H₅O₂)(OH)(H₂O)], and for the outer waters of [MoO₂(C₆H₅O₂)₂]. DFT relaxed both results with the real element, and the second was taken if it was clearly lower or a new form.", "energies": "Final energies are single points by PySCF, in the def2-TZVPD basis with density fitting, in SMD's continuum of water at 25 °C, with SMD18's radii for Br and I and at least 2 Å for each metal. Elements past Kr have def2's scalar-relativistic core potentials, and there is no other relativity, no spin–orbit coupling and no counterpoise correction. The second continuum is C-PCM, with 1.2 times the van der Waals radii (1.32 Å for H, and at least 2.4 Å for metals) and no surface tensions. The values in a vacuum are on the same structures. There most ions with two or more negative charges don't bind their last electrons, which only the basis holds in.", "water": "With outer waters, a water molecule's chemical potential is the step from (H₂O)₁₂ to (H₂O)₁₃, by the means of about 16 searches of each. Without them, it's that of one molecule in the continuum, at 55.34 mol/L.", "properties": "Charges, spins and Wiberg's bond orders are of ωB97M-V's orbitals in SMD, in intrinsic atomic orbitals that are built on the free atoms' Hartree–Fock orbitals. The frontier levels are that calculation's too, where the lowest empty one is often a diffuse state, and the dipole is about the centre of mass.", "tests": "Of 464 species that were searched again with twice the starts, 13 came out over 14 kJ/mol lower with outer waters, which is 2.5 powers of ten in a constant, and 13 as much higher. The largest fall was 25 kJ/mol. Of 925 searches of outer waters on ions that had several, 1 ended over 25 kJ/mol above their middle one, or the lower of two. Such a stray is left out, but wouldn't be noticed in a complex with a ligand, which nearly always has only one. In 189 reactions with no outer waters, ωB97M-V/def2-QZVPPD was 2.9 kJ/mol from the main method on average (4.2% of their free energies' mean size). In 189 reactions with no outer waters, ωB97M-V by Psi4 was 0.9 kJ/mol from the main method on average (1.3% of their free energies' mean size).", "runs": "The runs below include those on rival forms, whose warnings needn't apply to the forms that are used."}, "results": [{"model": "with 12 outer waters", "equation": "[MoO₂(C₆H₅O₂)(OH)(H₂O)] + C₆H₆O₂ ⇌ [MoO₂(C₆H₅O₂)₂] + 2 H₂O", "known_error": "We found too few measured constants of this sort to check it. As a rough guide, this is the check of our binding constants. Against 553 binding constants that were measured, or follow from measured constants, ωB97M-V's values with 12 outer waters were 2.5 powers of ten off on average (50% of their mean size), with a mean error of +1.8.", "scatter": "Independent searches of one solute's outer waters scatter by about 6 kJ/mol, which here is a standard deviation of about 1.5 in the value.", "log₁₀ K of exchange": {"ωB97M-V": -0.8, "PBE0-D3(BJ)": 0.5, "r²SCAN-D4": -1.3}, "agreement": "The 3 methods differ in sign, and span 1.8. They share the structures and the model of the water, whose errors aren't in that spread."}, {"model": "with no outer waters", "equation": "[MoO₂(C₆H₅O₂)(OH)(H₂O)] + C₆H₆O₂ ⇌ [MoO₂(C₆H₅O₂)₂] + 2 H₂O", "known_error": "We found too few measured constants of this sort to check it. As a rough guide, this is the check of our binding constants. Against 553 binding constants that were measured, or follow from measured constants, ωB97M-V's values with no outer waters were 9.3 powers of ten off on average (185% of their mean size), with a mean error of +9.3.", "log₁₀ K of exchange": {"ωB97M-V": 0.4, "PBE0-D3(BJ)": 0.8, "r²SCAN-D4": 0.2, "LC-ωPBE-D3(BJ)": 1.2}, "agreement": "The 4 methods agree in sign, and span 1.0. They share the structures and the model of the water, whose errors aren't in that spread.", "in_another_continuum": {"ωB97M-V in C-PCM": 0.1}}], "free_energy's_parts_kJ_per_mol": {"ωB97M-V energy in a vacuum": 1.2, "ωB97M-V SMD solvation": 1.6, "B3LYP-D4 nuclear motion, with spin and symmetry": -4.9, "total with no outer waters": -2.1, "ωB97M-V change to the model with outer waters": 6.6, "total with 12 outer waters": 4.4}, "species": [{"species": "[MoO₂(C₆H₅O₂)(OH)(H₂O)]", "spin": "singlet", "coordination_number": 6, "shape": "distorted octahedral", "opposite_each_other": ["H₂O and O", "O and phenolic OH of C₆H₅O₂"], "bonds_to_the_centre": [{"donor": "phenolic O of C₆H₅O₂", "B3LYP-D4_lengths_Å": [1.963], "ωB97M-V_bond_orders": [0.63]}, {"donor": "phenolic OH of C₆H₅O₂", "B3LYP-D4_lengths_Å": [2.388], "ωB97M-V_bond_orders": [0.16]}, {"donor": "O", "B3LYP-D4_lengths_Å": [1.703, 1.706], "ωB97M-V_bond_orders": [1.73, 1.73]}, {"donor": "OH", "B3LYP-D4_lengths_Å": [1.916], "ωB97M-V_bond_orders": [0.77]}, {"donor": "H₂O", "B3LYP-D4_lengths_Å": [2.397], "ωB97M-V_bond_orders": [0.17]}], "ωB97M-V_charges_e": {"Mo": 1.87, "C₆H₅O₂": -0.37, "O, on average": -0.61, "OH": -0.4, "H₂O": 0.12}, "the_ligands'_movable_protons_are_on": {"phenolic O, bound to the centre": 1}, "most_positive_proton": {"on": "O", "ωB97M-V_charge_e": 0.445, "B3LYP-D4_bond_length_Å": 0.972}, "ωB97M-V_levels_eV": {"highest filled": -8.433, "lowest empty": 0.033}, "ωB97M-V_dipole_D": 12.68, "ωB97M-V_SMD_solvation_energy_kJ_per_mol": -129.3, "B3LYP-D4_zero_point_energy_kJ_per_mol": 374.8, "symmetry_number": 0.5, "searched": {"relaxations by the learned potential": 528, "constitutions ranked by DFT": 61, "forms that DFT began to relax": 16}, "other_forms": [{"form": "[MoO₂(C₆H₅O₂)(OH)(H₂O)₂]", "spin": "singlet", "shape": "octahedral", "donors": {"phenolic O of C₆H₅O₂": 1, "O": 2, "H₂O": 2, "OH": 1}, "the_ligands'_movable_protons_are_on": {"phenolic O": 1}, "free_energy_above_it_with_no_outer_waters_kJ_per_mol": {"ωB97M-V": 19.3, "PBE0-D3(BJ)": 18.9, "r²SCAN-D4": 15.7, "LC-ωPBE-D3(BJ)": 22.5}}, {"form": "[MoO₂(C₆H₅O₂)(OH)]", "spin": "singlet", "shape": "trigonal bipyramidal", "donors": {"phenolic OH of C₆H₅O₂": 1, "phenolic O of C₆H₅O₂": 1, "OH": 1, "O": 2}, "the_ligands'_movable_protons_are_on": {"phenolic O, bound to the centre": 1}, "free_energy_above_it_with_no_outer_waters_kJ_per_mol": {"ωB97M-V": 3.9, "PBE0-D3(BJ)": 0.0, "r²SCAN-D4": 7.6, "LC-ωPBE-D3(BJ)": 1.8}}], "forms_compared_with_outer_waters": {"about": "Each is from its own search, and as DFT left it. Their free energies are by ωB97M-V and the learned potential's vibrations, and are unsure by about 10 kJ/mol. ", "forms": [{"form": "[MoO₂(C₆H₅O₂)(OH)(H₂O)]", "spin": "singlet", "shape": "octahedral", "donors": {"phenolic OH of C₆H₅O₂": 1, "phenolic O of C₆H₅O₂": 1, "O": 2, "OH": 1, "H₂O": 1}, "the_ligands'_movable_protons_are_on": {"phenolic O, bound to the centre": 1}, "free_energy_kJ_per_mol": 0}, {"form": "[MoO₂(C₆H₅O₂)(OH)(H₂O)₂]", "spin": "singlet", "shape": "octahedral", "donors": {"phenolic O of C₆H₅O₂": 1, "O": 2, "H₂O": 2, "OH": 1}, "the_ligands'_movable_protons_are_on": {"phenolic O": 1}, "free_energy_kJ_per_mol": 37}]}, "its_clusters_with_outer_waters": [{"hydrogen_bonds_given_to_the_outer_waters": 4, "hydrogen_bonds_taken_from_them": 3, "ωB97M-V_charge_on_them_e": 0.23, "B3LYP-D4_bonds_to_the_centre_Å": {"phenolic O of C₆H₅O₂": [1.983], "phenolic OH of C₆H₅O₂": [2.337], "O": [1.712, 1.721], "OH": [1.895], "H₂O": [2.297]}, "ωB97M-V_chemical_potential_less_that_with_no_outer_waters_kJ_per_mol": -30.5}]}, {"species": "C₆H₆O₂", "spin": "singlet", "the_ligands'_movable_protons_are_on": {"phenolic O": 2}, "most_positive_proton": {"on": "O", "ωB97M-V_charge_e": 0.426, "B3LYP-D4_bond_length_Å": 0.97}, "ωB97M-V_most_negative_donor's_charge_e": -0.57, "ωB97M-V_levels_eV": {"highest filled": -8.312, "lowest empty": 1.026}, "ωB97M-V_dipole_D": 3.54, "ωB97M-V_SMD_solvation_energy_kJ_per_mol": -33.1, "B3LYP-D4_zero_point_energy_kJ_per_mol": 284.4, "symmetry_number": 1, "searched": {"relaxations by the learned potential": 132, "constitutions ranked by DFT": 1, "forms that DFT began to relax": 2}, "its_clusters_with_outer_waters": [{"hydrogen_bonds_given_to_the_outer_waters": 2, "hydrogen_bonds_taken_from_them": 3, "ωB97M-V_charge_on_them_e": 0.05, "ωB97M-V_chemical_potential_less_that_with_no_outer_waters_kJ_per_mol": 5.6}, {"hydrogen_bonds_given_to_the_outer_waters": 2, "hydrogen_bonds_taken_from_them": 3, "ωB97M-V_charge_on_them_e": 0.03, "ωB97M-V_chemical_potential_less_that_with_no_outer_waters_kJ_per_mol": 10.7}, {"hydrogen_bonds_given_to_the_outer_waters": 2, "hydrogen_bonds_taken_from_them": 3, "ωB97M-V_charge_on_them_e": 0.04, "ωB97M-V_chemical_potential_less_that_with_no_outer_waters_kJ_per_mol": 4.7}]}, {"species": "[MoO₂(C₆H₅O₂)₂]", "spin": "singlet", "coordination_number": 6, "shape": "distorted octahedral", "opposite_each_other": ["O and phenolic OH of C₆H₅O₂", "O and phenolic OH of C₆H₅O₂"], "bonds_to_the_centre": [{"donor": "phenolic O of C₆H₅O₂", "B3LYP-D4_lengths_Å": [1.943, 1.944], "ωB97M-V_bond_orders": [0.67, 0.67]}, {"donor": "phenolic OH of C₆H₅O₂", "B3LYP-D4_lengths_Å": [2.391, 2.391], "ωB97M-V_bond_orders": [0.16, 0.16]}, {"donor": "O", "B3LYP-D4_lengths_Å": [1.703, 1.703], "ωB97M-V_bond_orders": [1.74, 1.74]}], "ωB97M-V_charges_e": {"Mo": 1.86, "C₆H₅O₂, on average": -0.33, "O, on average": -0.59}, "the_ligands'_movable_protons_are_on": {"phenolic O, bound to the centre": 2}, "most_positive_proton": {"on": "O", "ωB97M-V_charge_e": 0.446, "B3LYP-D4_bond_length_Å": 0.972}, "ωB97M-V_levels_eV": {"highest filled": -8.539, "lowest empty": -0.107}, "ωB97M-V_dipole_D": 12.22, "ωB97M-V_SMD_solvation_energy_kJ_per_mol": -99.1, "B3LYP-D4_zero_point_energy_kJ_per_mol": 535.4, "symmetry_number": 1.0, "searched": {"relaxations by the learned potential": 528, "constitutions ranked by DFT": 48, "forms that DFT began to relax": 9}, "other_forms": [{"form": "[MoO₂(C₆H₅O₂)(C₆H₆O₂)(OH)]", "spin": "singlet", "shape": "octahedral", "donors": {"phenolic OH of C₆H₅O₂": 1, "phenolic O of C₆H₅O₂": 1, "phenolic OH of C₆H₆O₂": 1, "O": 2, "OH": 1}, "the_ligands'_movable_protons_are_on": {"phenolic O, bound to the centre": 2, "phenolic O": 1}, "free_energy_above_it_with_no_outer_waters_kJ_per_mol": {"ωB97M-V": 13.0, "PBE0-D3(BJ)": 20.3, "r²SCAN-D4": 18.9, "LC-ωPBE-D3(BJ)": 17.0}}, {"form": "[MoO(C₆H₄O₂)(C₆H₅O₂)(OH)]", "spin": "singlet", "shape": "octahedral", "donors": {"phenolic O of C₆H₄O₂": 2, "phenolic O of C₆H₅O₂": 1, "phenolic OH of C₆H₅O₂": 1, "O": 1, "OH": 1}, "the_ligands'_movable_protons_are_on": {"phenolic O, bound to the centre": 1}, "free_energy_above_it_with_no_outer_waters_kJ_per_mol": {"ωB97M-V": 7.6, "PBE0-D3(BJ)": -4.1, "r²SCAN-D4": -15.4, "LC-ωPBE-D3(BJ)": 11.3}}], "B3LYP-D4_harmonic_wavenumbers_cm⁻¹": "30 51 74 90 144 150 160 182 184 206 215 248 252 260 292 321 332 344 370 446 457 463 464 541 546 568 568 584 591 652 652 752 752 767 768 816 819 877 880 882 883 912 965 966 971 1009 1009 1039 1039 1107 1107 1148 1149 1165 1169 1232 1238 1287 1292 1298 1298 1380 1382 1490 1491 1522 1523 1644 1645 1659 1660 3188 3188 3196 3196 3204 3204 3209 3210 3744 3747", "B3LYP-D4_atoms_Å": "Mo 0.000 0.000 0.000; O 0.228 -0.326 2.358; C 1.542 -0.282 2.759; C 1.993 -0.367 4.069; C 3.375 -0.326 4.301; C 4.271 -0.205 3.233; C 3.805 -0.113 1.915; C 2.430 -0.148 1.680; O 1.892 -0.038 0.442; H 1.276 -0.464 4.888; H 3.749 -0.393 5.325; H 5.346 -0.177 3.424; H 4.491 -0.007 1.072; O 0.262 2.207 0.883; C -0.911 2.682 1.425; C -1.060 3.890 2.093; C -2.335 4.237 2.561; C -3.425 3.384 2.354; C -3.261 2.163 1.687; C -1.992 1.810 1.224; O -1.737 0.638 0.595; H -0.197 4.543 2.241; H -2.473 5.184 3.088; H -4.415 3.665 2.719; H -4.098 1.481 1.529; O -0.407 -1.642 -0.196; O 0.139 0.608 -1.585; H -0.417 -0.159 3.066; H 1.066 2.595 1.268", "forms_compared_with_outer_waters": {"about": "Each is from its own search, and as DFT left it. Their free energies are by ωB97M-V and the learned potential's vibrations, and are unsure by about 10 kJ/mol. ", "forms": [{"form": "[MoO₂(C₆H₅O₂)₂]", "spin": "singlet", "shape": "octahedral", "donors": {"phenolic OH of C₆H₅O₂": 2, "phenolic O of C₆H₅O₂": 2, "O": 2}, "the_ligands'_movable_protons_are_on": {"phenolic O, bound to the centre": 2}, "free_energy_kJ_per_mol": 0}, {"form": "[MoO₂(C₆H₅O₂)(C₆H₆O₂)(OH)]", "spin": "singlet", "shape": "octahedral", "donors": {"phenolic OH of C₆H₅O₂": 1, "phenolic O of C₆H₅O₂": 1, "phenolic OH of C₆H₆O₂": 1, "O": 2, "OH": 1}, "the_ligands'_movable_protons_are_on": {"phenolic O, bound to the centre": 2, "phenolic O": 1}, "free_energy_kJ_per_mol": 23}]}, "its_clusters_with_outer_waters": [{"hydrogen_bonds_given_to_the_outer_waters": 2, "hydrogen_bonds_taken_from_them": 3, "ωB97M-V_charge_on_them_e": 0.19, "B3LYP-D4_bonds_to_the_centre_Å": {"phenolic O of C₆H₅O₂": [1.957, 1.966], "phenolic OH of C₆H₅O₂": [2.294, 2.376], "O": [1.704, 1.704]}, "ωB97M-V_chemical_potential_less_that_with_no_outer_waters_kJ_per_mol": -35.1}], "the_first_cluster's_B3LYP-D4_atoms_Å": "Mo 0.000 0.000 0.000; O -0.266 -0.791 2.225; C 0.902 -0.673 2.936; C 1.046 -1.002 4.279; C 2.304 -0.842 4.877; C 3.389 -0.368 4.129; C 3.237 -0.042 2.775; C 1.983 -0.195 2.180; O 1.740 0.123 0.886; H 0.189 -1.374 4.843; H 2.434 -1.093 5.932; H 4.367 -0.249 4.602; H 4.072 0.335 2.182; O -0.401 1.902 1.219; C -1.721 2.154 1.430; C -2.245 3.202 2.180; C -3.637 3.294 2.322; C -4.481 2.352 1.722; C -3.948 1.297 0.968; C -2.563 1.204 0.825; O -1.951 0.193 0.159; H -1.578 3.925 2.651; H -4.062 4.111 2.909; H -5.563 2.434 1.839; H -4.590 0.551 0.497; O -0.043 -1.610 -0.557; O 0.400 0.924 -1.375; H -1.093 -0.567 2.790; H 0.282 2.546 1.689; O -3.497 -2.276 4.771; H -2.936 -3.094 4.672; H -3.803 -2.259 5.690; O 3.112 2.594 0.332; H 2.776 1.679 0.321; H 2.564 3.003 1.036; O 1.438 2.473 4.813; H 0.502 2.195 4.984; H 1.952 1.650 4.836; O -2.259 -0.166 3.692; H -2.960 0.216 3.139; H -2.682 -0.938 4.159; O -3.297 -2.294 0.546; H -3.961 -2.087 1.247; H -2.861 -1.439 0.354; O 0.383 5.979 2.323; H -0.574 5.988 2.161; H 0.487 6.424 3.180; O -5.120 -1.777 2.568; H -5.265 -0.819 2.578; H -4.618 -1.963 3.395; O -1.188 1.855 5.258; H -1.700 2.640 5.011; H -1.566 1.131 4.706; O -1.949 -4.409 4.254; H -1.638 -4.107 3.360; H -1.150 -4.447 4.802; O -1.216 -3.478 1.813; H -0.705 -2.663 1.980; H -2.020 -3.133 1.339; O 0.289 -5.038 0.092; H 0.257 -5.934 0.457; H -0.256 -4.497 0.711; O 1.278 3.396 2.307; H 0.959 4.331 2.353; H 1.387 3.079 3.247"}], "run_times": ["a search by a learned potential (OrbMol-v2, with a cheap continuum), with single points by B3LYP-D4 in C-PCM water in PySCF, 3 runs (3 to 24 atoms): 18 to 716 s each on 8 vCPUs (AMD EPYC).", "relaxation of the likeliest forms by B3LYP-D4 in C-PCM water, in PySCF, 3 runs (21 to 24 atoms): 129 to 748 s each on 8 vCPUs (AMD EPYC, Intel Xeon).", "a search by a learned potential (OrbMol-v2, with a cheap continuum), with single points and forces by B3LYP-D4 in C-PCM water in PySCF, 2 runs (24 to 27 atoms): 747 to 1,126 s each on 8 vCPUs (AMD EPYC, Intel Xeon).", "relaxation of the likeliest forms by B3LYP-D4 in C-PCM water, in PySCF, 2 runs (3 to 14 atoms): 17 to 51 s each on 4 vCPUs (AMD EPYC).", "vibrations by B3LYP-D4 in C-PCM water, in PySCF, 2 runs (3 to 14 atoms): 5 to 352 s each on 4 vCPUs (AMD EPYC).", "def2-TZVPD single points in PySCF, in four functionals in SMD water, and in ωB97M-V also in C-PCM and a vacuum, 9 runs (3 to 21 atoms): 11 to 1,289 s each on 4 vCPUs (AMD EPYC).", "def2-TZVPD single points in PySCF, in four functionals in SMD water, and in ωB97M-V also in C-PCM and a vacuum, 6 runs (24 to 29 atoms): 727 to 1,883 s each on 8 vCPUs (AMD EPYC, Intel Xeon).", "vibrations by B3LYP-D4 in C-PCM water, in PySCF, 5 runs (18 to 29 atoms): 370 to 2,034 s each on 16 vCPUs (AMD EPYC).", "a search for forms with more bound waters by a learned potential (OrbMol-v2, with a cheap continuum), with single points by B3LYP-D4 in C-PCM water in PySCF, 2 runs (27 to 35 atoms): 76 to 140 s each on 8 vCPUs (Intel Xeon).", "a search of outer waters by a learned potential (OrbMol-v2, with a cheap continuum), 7 runs (50 to 68 atoms): 992 to 1,700 s each on 32 vCPUs (AMD EPYC).", "relaxation with outer waters by B3LYP-D4 in C-PCM water, in PySCF, 5 runs (50 to 57 atoms): 470 to 1,335 s each on 16 vCPUs (AMD EPYC).", "a search of outer waters by a learned potential (OrbMol-v2, with a cheap continuum), with a closed-shell stand-in for the centre, 4 runs (57 to 68 atoms): 1,401 to 2,561 s each on 32 vCPUs (AMD EPYC, Intel Xeon).", "def2-TZVPD single points in PySCF, in three functionals in SMD water, 2 runs (57 to 60 atoms): 1,252 to 1,559 s each on 32 vCPUs (Intel Xeon).", "relaxation with outer waters by B3LYP-D4 in C-PCM water, in PySCF, 6 runs (60 to 68 atoms): 1,048 to 2,653 s each on 32 vCPUs (AMD EPYC, Intel Xeon).", "vibrations with outer waters by B3LYP-D4 in C-PCM water, in PySCF, 13 runs (50 to 65 atoms): 1,084 to 5,000 s each on 32 vCPUs (AMD EPYC, Intel Xeon).", "def2-TZVPD single points in PySCF, in three functionals in SMD water, 3 runs (50 atoms): 753 to 996 s each on 16 vCPUs (AMD EPYC, Intel Xeon).", "a search by a learned potential (OrbMol-v2, with a cheap continuum), with single points by B3LYP-D4 in C-PCM water in PySCF (38 atoms): 1,174 s on 16 vCPUs (AMD EPYC).", "relaxation of the likeliest forms by B3LYP-D4 in C-PCM water, in PySCF, 2 runs (32 to 35 atoms): 564 to 1,070 s each on 16 vCPUs (Intel Xeon).", "a search by a learned potential (OrbMol-v2, with a cheap continuum), with single points and forces by B3LYP-D4 in C-PCM water in PySCF (38 atoms): 2,167 s on 16 vCPUs (AMD EPYC).", "def2-TZVPD single points in PySCF, in four functionals in SMD water, and in ωB97M-V also in C-PCM and a vacuum, 4 runs (32 to 35 atoms): 862 to 1,133 s each on 16 vCPUs (AMD EPYC).", "vibrations by B3LYP-D4 in C-PCM water, in PySCF (32 atoms): 1,674 s on 32 vCPUs (Intel Xeon).", "def2-TZVPD single points in PySCF, in three functionals in SMD water, 2 runs (65 to 68 atoms): 1,723 to 1,861 s each on 60 vCPUs (AMD EPYC)."]}